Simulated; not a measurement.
{"property": "binding of a point defect to a dislocation", "host": "GaN", "host_structure": "wurtzite", "dislocation": "threading mixed (a+c) dislocation", "burgers_vector": "1/3⟨11-23⟩, 6.08 Å long", "line": "[0001]", "glide_plane": "{1-100}", "form": "a bonding from a further search, split or spread over 8 Å", "defect": "Mn in place of Ga", "series": ["Substitutes for Ga, and its vacancy, at the threading mixed (a+c) dislocation in GaN, by defect", "Mn in place of Ga at the dislocations of GaN, by dislocation"], "definition": "The defect's energy in the perfect crystal less that at its best place found at the core, each over the same cell without it, so that a positive value means attraction. The defect is defined by the atoms added and removed, and may take any shape. The main value has the Fermi level at the middle of each method's own gap, and on each side the charge that HSE06 makes stable there, among those found. The cores' own bands keep their filling.", "cell": "A periodic cell of 672 atoms, 10.4 Å long along the line, has two straight dislocations of opposite sign. Each lies 17 Å from the nearest other, and the cell was strained to cancel its mean stress, except along the line. One dislocation takes the defect.", "method": "Plane-wave PAW DFT in our DFT code, at 0 K, with no vibrations or spin–orbit coupling. Every run has a cutoff of 330 eV (the middle of its fade, and below the program's default for many elements) and Gaussian smearing of 0.01 eV. r²SCAN relaxed the structures, at its own lattice. The values in HSE06 and a dielectric-dependent r²SCAN hybrid (18.4% exact exchange, which is 1/ε∞ in r²SCAN) are single points on those. Each supercell's energy follows our DFT code's search for lower electronic states, magnetic ones included. The reference is a perfect supercell of 672 atoms with the same length along the line. Forces are under 0.02 eV/Å, at the k-point (¼, ¼, ¼). Charged cells have Kumagai and Oba's correction, with r²SCAN's static permittivity (a mean of 9.9), and the two cells are aligned by the potential at the atoms farthest from the cores. A charge counts only where our own test finds its carriers bound to the defect, and not spread through the cell or along a core. A carrier that only a hybrid's own relaxation would trap is missed.", "search": "At the core the learned potential PET-OMat made 64 relaxations, from unlike sites and from random leaps. At each charge of the main search another learned potential relaxed 44 starts. DFT relaxed 20 structures: the lowest of those and some sites picked for their strain or bonding, and at other charges its own lowest. The perfect crystal was searched likewise, with 6 in DFT.", "known_errors": "This kind of calculation missed its small check against measurements. In Si, r²SCAN binds neutral O 44% and neutral B 90% more strongly than measured, and neutral Au 53% more weakly, though measurements average over sites. A weaker check of sites, mostly against images of nitride alloys, passed with 9 of 10: in eight cases in GaN, AlN and diamond (four from one experiment) r²SCAN puts the solute on the observed side of the core, as its size alone would, and in GaN it picks the dislocation that gathers more Al, but not the one that gathers more Mg. Binding energies in other hosts, and the charge levels, are unchecked. In 15 repeats, a cell with 1.8 times the atoms changed r²SCAN's binding by 0.025 eV (3%) on average, and by up to 0.08 eV (20%) for a charged dopant in GaAs. In 5, a longer line changed it by 0.016 eV (1%) on average. In 29 random cases, two searches from different seeds, one twice as wide and neither with exchanges of atoms, gave main values within 0.05 eV in 25. For a vacancy and an interstitial in SiC they differed by 0.6 and 0.7 eV (19 and 66%). In 6 cases the energy at some charge differed by over 0.1 eV, so the other charges and the levels are less sure. On 67 bindings in 14 semiconductors, r²SCAN in VASP differed by 0.024 eV (2%) on average, and at most by 0.18 eV (43%), for Cu in InP. That leaves out five in which VASP ended in another spin state, and those in which it gave no value. In 58 tests of r²SCAN, PBEsol and RPBE on small cells, these settings gave forces within 0.5% of those at 600 eV with the default cores.", "charge": {"at_the_core": 0, "in_the_perfect_crystal": 0}, "binding_energy_eV": {"r²SCAN": 1.76, "HSE06": 1.73, "dielectric-dependent r²SCAN hybrid": 1.72}, "by_charge": {"+3": {"r²SCAN at the core": "leaves holes in a band", "r²SCAN in the perfect crystal": "not calculated"}, "+2": {"r²SCAN at the core": "4 N at 1.71–1.87 Å, 2.0 μB", "r²SCAN in the perfect crystal": "4 N at 1.81–1.82 Å, 2.0 μB", "binding_eV": {"HSE06": 2.61}}, "+1": {"r²SCAN at the core": "4 N at 1.71–2.01 Å, 3.0 μB", "r²SCAN in the perfect crystal": "4 N at 1.88–1.91 Å, 3.0 μB", "binding_eV": {"r²SCAN": 1.75}}, "0": {"r²SCAN at the core": "3 N at 1.84–2.02 Å, 4.0 μB", "r²SCAN in the perfect crystal": "4 N at 1.92–2.01 Å, 4.0 μB", "binding_eV": {"r²SCAN": 1.76, "HSE06": 1.73}}, "−1": {"r²SCAN in the perfect crystal": "4 N at 2.06–2.07 Å, 5.0 μB", "binding_eV": {"r²SCAN": 1.25, "HSE06": 1.27}}, "−2": {"r²SCAN at the core": "leaves electrons in a band", "r²SCAN in the perfect crystal": "leaves electrons in a band"}}, "charge_levels": {"about": "Transitions between the charges that count, in eV above the perfect crystal's valence edge, so with no shallow, hydrogen-like ones. HSE06 has only the charges that r²SCAN makes stable, or nearly so, in or near its gap, at the core or in the crystal. The core's are given only within the window in which the clean core stays neutral, as judged by the clean array's bands and by opening or forming a bond to trap two carriers, with like trials of one.", "r²SCAN": {"in_the_perfect_crystal": {"+2/+1": 0.42, "+1/0": 0.8, "0/−1": 1.42}, "at_the_core": {"+2/0": 0.96, "0/−1": 1.92}}, "HSE06": {"crystal's_gap": 3.21, "in_the_perfect_crystal": {"+2/+1": 0.45, "+1/0": 0.85, "0/−1": 1.62}, "at_the_core": {"+2/0": 1.09, "0/−1": 2.08}}}, "by_place": {"about": "r²SCAN's binding at each unlike place that it relaxed, with the charge 0 there and in the perfect crystal.", "columns": ["x from the core's middle (Å)", "y", "the clean site's volume (% over the crystal's)", "nearest atoms", "binding (eV)"], "rows": [[0.4, 4.3, 8.5, "3 N at 1.84–2.02 Å", 1.76], [0.5, -3.9, 16.0, "3 N at 1.91–2.06 Å", 1.29], [-1.8, -1.2, 1.9, "4 N at 1.94–2.04 Å", 1.03], [1.8, 5.2, -7.8, "4 N at 1.90–2.01 Å", 1.02], [-0.6, 0.0, 0.6, "4 N at 1.86–2.09 Å", 0.74], [-9.2, 9.7, 0.1, "4 N at 1.95–1.99 Å", 0.1, "between the dislocations"]]}, "structures_in_r²SCAN": {"about": "Of the main states. Atoms are given in Å from the guest, with z along the line, and at the core y normal to {1-100}. The crystal's nearest neighbours are 1.95 Å apart. A Löwdin charge depends on its basis, and suits only a comparison of the two places.", "clean_core": {"period_ang": 5.18, "in_5.18_ang_of_line": {"rings_of_3_4_5_or_7_atoms": {"4": 2}, "atoms_without_their_four_usual_neighbours": {"Ga bonded to 3 N": 2, "N bonded to 3 Ga": 2}}, "shortest_and_longest_bonds_ang": {"Ga–N": [1.84, 2.31]}, "least_and_greatest_bond_angle_deg": [81, 143]}, "at_the_core": {"ang_from_the_core's_middle": 4.3, "side": "the extra half-plane's (compressed)", "clean_site's_Voronoi_volume_percent_over_the_crystal's": 8.5, "clean_site's_neighbours": {"N": 3}, "electron's_potential_energy_at_the_clean_site_over_the_far_atoms'_eV": -0.65, "nearest_atoms": "3 N at 1.84–2.02 Å", "ang_off_its_site": 0.33, "host_atoms_that_moved_over_0.3_bonds": 0, "Lowdin_charge_e": 1.33, "moment_added_to_the_cell_muB": 4.0, "guest's_Hirshfeld_moment_muB": 3.53, "atoms": ["Mn 0.00 0.00 0.00", "N -0.27 0.05 1.82", "N -1.55 0.97 -0.39", "N 1.29 1.01 -1.18", "N 0.93 -2.31 0.53", "Ga 1.37 0.97 2.08", "Ga -0.96 -2.35 1.27", "Ga -1.45 0.95 -2.36", "Ga 0.95 -2.48 -1.42", "Ga 2.90 0.05 -0.91", "N 2.86 0.13 1.04", "Ga -3.02 0.07 0.69", "Ga 1.46 2.76 -0.40", "N -2.63 -1.76 0.41", "Ga -1.60 2.80 0.15", "N -0.97 -2.40 -1.98", "Ga -1.59 1.02 2.81", "Ga 2.59 -1.72 1.35", "N -0.16 -0.04 -3.43", "N 1.41 2.80 1.55", "Ga -2.66 -1.67 -1.54"]}, "in_the_perfect_crystal": {"nearest_atoms": "4 N at 1.92–2.01 Å", "ang_off_its_site": 0.01, "host_atoms_that_moved_over_0.3_bonds": 0, "Lowdin_charge_e": 1.42, "moment_added_to_the_cell_muB": 4.0, "guest's_Hirshfeld_moment_muB": 3.55, "relaxation_volume_from_the_cell's_pressure_ang3": 1.3, "atoms": ["Mn 0.00 0.00 0.00", "N -0.01 -0.01 1.92", "N -1.63 -0.93 -0.61", "N 1.65 -0.93 -0.64", "N 0.01 1.90 -0.65", "Ga -1.59 -0.91 -2.58", "Ga 0.00 1.86 2.57", "Ga 1.61 -0.92 2.57", "Ga 1.61 -0.91 -2.59", "Ga -1.61 -0.92 2.59", "Ga -1.59 -2.76 0.01", "Ga 0.01 1.86 -2.59", "Ga 1.61 -2.75 0.00", "Ga -1.58 2.78 -0.01", "Ga -3.20 0.01 0.00", "Ga 1.61 2.78 -0.01", "Ga 3.21 0.01 -0.01", "N 0.01 0.01 -3.22"]}}, "run_times": ["r²SCAN relaxation of the host alone in the dipole's cell, with a search for lower electronic states, in our DFT code (672 atoms): 1,044 s on 32 vCPUs (AMD EPYC).", "a search of a defect's sites and shapes, with the learned potential PET-OMat, 2 runs (672 atoms): 128 to 183 s each on 16 vCPUs (AMD EPYC).", "r²SCAN relaxation of the defect in the dipole's cell, with a search for lower electronic states, in our DFT code, 6 runs (672 atoms): 1,919 to 9,353 s each on 32 vCPUs (AMD EPYC, Intel Xeon).", "relaxations with a learned potential, and not DFT, 11 runs (672 atoms): 5 to 15 s each on one shared H100.", "r²SCAN relaxation of the defect in the dipole's cell, with a search for lower electronic states, in our DFT code, 14 runs (672 atoms): 81 to 148 s each on one H100.", "r²SCAN relaxation of the host after the guest has left, in the dipole's cell, with a search for lower electronic states, in our DFT code, 4 runs (672 atoms): 39 to 69 s each on one H100.", "HSE06 single point of the defect in the dipole's cell, with a search for lower electronic states, in our DFT code, 3 runs (672 atoms): 108 to 230 s each on one H100.", "HSE06 single point of the host alone in the dipole's cell, with a search for lower electronic states, in our DFT code (672 atoms): 86 s on one H100.", "r²SCAN relaxation of carriers that the clean core traps, in the dipole's cell, with a search for lower electronic states, in our DFT code, 10 runs (672 atoms): 954 to 6,471 s each on 32 vCPUs (AMD EPYC, Intel Xeon).", "r²SCAN relaxation of the host after the guest has left, in the dipole's cell, with a search for lower electronic states, in our DFT code (672 atoms): 1,127 s on 32 vCPUs (AMD EPYC).", "HSE06 single point of carriers that the clean core traps, in the dipole's cell, with a search for lower electronic states, in our DFT code, which lacked memory, which ended unfinished: 1,293 s on 60 vCPUs (Intel Xeon).", "HSE06 single point of carriers that the clean core traps, in the dipole's cell, with a search for lower electronic states, in our DFT code (672 atoms): 4,823 s on 32 vCPUs (Intel Xeon).", "dielectric-dependent r²SCAN hybrid single point of the defect in the dipole's cell, with a search for lower electronic states, in our DFT code (672 atoms): 304 s on one H100.", "dielectric-dependent r²SCAN hybrid single point of the host alone in the dipole's cell, with a search for lower electronic states, in our DFT code (672 atoms): 103 s on one H200.", "r²SCAN relaxation of the host alone in the perfect supercell, with a search for lower electronic states, in our DFT code (672 atoms): 531 s on 32 vCPUs (AMD EPYC).", "r²SCAN relaxation of the defect in the perfect supercell, with a search for lower electronic states, in our DFT code, 2 runs (672 atoms): 6,752 to 7,991 s each on 32 vCPUs (Intel Xeon).", "r²SCAN relaxation of the defect in the perfect supercell, with a search for lower electronic states, in our DFT code, 4 runs (672 atoms): 91 to 178 s each on one H100.", "HSE06 single point of the defect in the perfect supercell, with a search for lower electronic states, in our DFT code, 4 runs (672 atoms): 112 to 298 s each on one H100.", "HSE06 single point of the host alone in the perfect supercell, with a search for lower electronic states, in our DFT code (672 atoms): 81 s on one H100.", "dielectric-dependent r²SCAN hybrid single point of the defect in the perfect supercell, with a search for lower electronic states, in our DFT code (672 atoms): 422 s on one H100.", "dielectric-dependent r²SCAN hybrid single point of the host alone in the perfect supercell, with a search for lower electronic states, in our DFT code (672 atoms): 99 s on one H200."]}